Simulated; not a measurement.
{"formula": "Y4Ga2Si5", "space_group": "P2/m", "property": "optical response and colour of a metal", "method": {"name": "r²SCAN", "program": "dft", "known_error": "In our tests on 21 metals, its reflectance near 633 nm missed the measured one by 4 percentage points in the median, but by 19 to 28 in copper, TiN and AuAl₂, and in an earlier test by 38 in VN."}, "notes": ["The spectrum is that of independent particles, without local fields or spin–orbit coupling. The free electrons' damping isn't calculated, but taken as 0.1 eV. The transitions between bands are smeared by 0.1 eV, and their lifetimes, which would smooth peaks and dips, are left out.", "A reflectance is a flat surface's at normal incidence, and the colour is that of its mirror reflection in daylight. They and ε are means over polarisations. The film is free-standing and has that mean ε, and the sunlight is AM1.5G. The sphere is far smaller than the wavelength, and a value for a range is a mean over photon energy.", "The lowest plasmon is taken as the first energy at which ε₁ rises through zero with an ε₂ under 2, or under 5 if that zero is sharp. The strongest peak of energy loss can lie far higher. Over 8 eV ε₁ often grazes zero, so the plasmon can be many eV wide, and another zero could have counted. Its energy hasn't been tested against measurement."], "values": {"unscreened_plasma_energy_of_free_electrons_eV": 3.78, "least_unscreened_plasma_energy_over_polarisations_eV": 3.3, "polarisation_of_plasmon_and_onset": "in the direction in which the crystal conducts best", "lowest_plasmon_eV": 15.1, "interband_onset_eV": null, "reflectance_percent": {"450 nm": 52, "550 nm": 55, "633 nm": 57, "650 nm": 57}, "permittivity_at_633_nm": {"ε1": 1.7, "ε2": 27}, "interband_ε2": {"0.5 eV": 34, "0.75 eV": 26, "1 eV": 23, "1.25 eV": 25, "1.5 eV": 25, "2 eV": 26, "3 eV": 16, "5 eV": 8.9}, "colour_CIELAB": {"L*": 79, "a*": 0, "b*": 3, "C*": 3}, "sunlight_absorbed_by_an_opaque_piece_percent": 45, "daylight_through_a_10_nm_film_percent": 20, "width_of_hyperbolic_range_eV": 0.0, "absorption_of_a_small_sphere_in_water_um2_per_um3": {"400 to 700 nm": 13, "700 to 1350 nm": 4.5}, "mean_interband_ε2_from_800_to_2500_nm": 26}, "structure": {"cell": {"a": 6.756, "b": 4.184, "c": 7.842, "beta": 90.74}, "sites": [["Y", "2m", 0.2479, 0, 0.3769], ["Y", "2m", 0.2607, 0, 0.8709], ["Ga", "2n", 0.4123, 0.5, 0.6308], ["Si", "1b", 0, 0.5, 0], ["Si", "2n", 0.0567, 0.5, 0.6507], ["Si", "2n", 0.3843, 0.5, 0.1147]], "relaxed_in": "r²SCAN", "starting_structure": "a guess, made by putting other elements into a known structure and scaling its cell"}, "ground_state": {"method": "r²SCAN", "program": "dft", "energy_above_hull_meV_per_atom": 39, "magnetic_order": "none"}, "notes_on_the_results": {"notes": ["The free electrons' plasma energy is 3.78 eV (4.6 nearly perpendicular to the ab plane, 3.3 along b and 3.3 at 6° from a). The plasmon is given for light polarised in the direction in which the crystal conducts best. That polarisation's ε₁ first rises through zero at 1.07 eV, but with an ε₂ of 29 that is too damped to count as a plasmon. The lowest zero that is sharp, or has little loss, is the plasmon at 15.10 eV.", "For light polarised in the direction in which the crystal conducts best, the ε₂ of the transitions between bands is already over 1 at 0.3 eV, the lowest energy that is looked at, so no onset is given. A clear window, in which it stays under 1 just above the plasmon, is looked for only where the plasmon lies under 5 eV.", "At 633 nm, by axis, ε is −0.48 + 28i at 40° from c, 2.0 + 27i at 39° from a and 3.7 + 25i along b. Depending on the polarisation, the reflectance runs from 55 to 60%, a contrast of 5 points.", "The absorption of a small sphere of it in water has no strong, clear peak between 0.5 and 5 eV, but rises to 59 μm² per μm³ by 5 eV. The sphere's plasmon needs ε₁ near −3.5 and a small ε₂.", "From 1.93 eV to 4.59 eV, ε₁ is negative for one polarisation and positive for another, and that is the widest of several such stretches. But to count as hyperbolic it has to be larger in size than ε₂ in both, and no such range is 0.05 eV wide. Within that stretch it comes nearest at 3.76 eV, where ε is −5.1 + 13i at 45° from a and 3.1 + 10i along b."]}, "run_times": {"this_property": ["r²SCAN single point with independent-particle optics (11 atoms, 280 k-points, 140-point k-mesh for the optics, 130 bands, k·p interpolation between the k-points): 40 s on 16 vCPUs (AMD EPYC)."]}}